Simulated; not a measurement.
{"formula": "Ba3Sn2O7", "space_group": "I4/mmm", "property": "orbital make-up of the electronic states", "method": {"name": "r²SCAN, with Löwdin's projections of the states", "program": "our DFT code", "known_error": "In our tests on 61 crystals, our DFT code and VASP agreed within 0.05 eV on a centre and 1 point on a share nine times in ten, but another choice of orbitals often changes a share by 10 to 60% of itself, and typically moves a centre by 0.1 eV, or by 0.3 for an early metal's d and 0.7 for a metal's p."}, "notes": ["Our DFT code projects the states on free atoms' orbitals, made orthogonal by Löwdin's method, and our own script averages over energy, so counts and shares are approximate.", "A shell's centre is the mean energy of the middle 80% of its filled states, over all its element's atoms, and its marks are the means around their 10% and 90% points. Its count includes its share of the bonds, so a formally empty shell has one too.", "What a shell has below the lowest energy that is counted, as in the 2s bands of N, O and F, is left out, so its count can be short.", "Energies are from the valence-band top, and states are counted down to −12 eV, or −17 for Ba 5p and Sn 5s. A shell may have gaps between its marks, so its centre is a mean and needn't be a level. Weight in a distant band can pull a mark far out, and the centre too.", "The shares of the highest filled and the lowest empty state are means over any states that are degenerate with them. Those within 0.3 eV can differ, since a flatter band nearby can outweigh that state.", "The rest of the states lies in shells that aren't named, such as most elements' outer s, or in no orbital, as between the atoms. Most metals' empty p shells aren't projected on, so their neighbours' counts and shares take in part of that weight.", "The empty d shell of Ba is projected on for the shares, and not for the counts.", "The d shell of Ba is wide enough to take in part of the neighbours' states, so its weight in the filled states can be too high.", "These states are calculated without spin–orbit coupling, which would split Ba 5p and Sn 5p.", "The remaining notes are on the crystal's structure and ground state.", "The gap in r²SCAN is typically 20 to 30% too narrow, by our tests."], "structure": {"cell": {"a": 4.148, "c": 21.563}, "sites": [["Ba", "2a", 0, 0, 0], ["Ba", "4e", 0, 0, 0.1853], ["Sn", "4e", 0, 0, 0.4038], ["O", "2b", 0, 0, 0.5], ["O", "4e", 0, 0, 0.3083], ["O", "8g", 0, 0.5, 0.0952]], "relaxed_in": "r²SCAN", "starting_structure": "a calculated one from the Open Quantum Materials Database"}, "values": {"filled_shells": {"Ba 5p": {"electrons_per_atom": 5.9, "centre_eV": -10.4, "lower_mark_eV": -10.7, "upper_mark_eV": -9.5}, "Sn 5s": {"electrons_per_atom": 0.6, "centre_eV": -6.35, "lower_mark_eV": -8.9, "upper_mark_eV": -3.7}, "Sn 5p": {"electrons_per_atom": 0.9, "centre_eV": -3.61, "lower_mark_eV": -6.9, "upper_mark_eV": -1.6}, "O 2p": {"electrons_per_atom": 5.2, "centre_eV": -1.46, "lower_mark_eV": -4.5, "upper_mark_eV": -0.3}}, "shares_within_0.3_eV_of_the_valence_band_top_percent": {"O 2p": 95, "Ba 5d": 2, "the rest": 3}, "shares_within_0.3_eV_of_the_conduction_band_bottom_percent": {"Sn 5s": 47, "O 2p": 19, "Ba 5d": 2, "Sn 5p": 2, "the rest": 30}, "shares_of_the_highest_filled_state_percent": {"O 2p": 98, "the rest": 2}, "shares_of_the_lowest_empty_state_percent": {"Sn 5s": 45, "O 2p": 16, "Ba 5d": 2, "Sn 5p": 1, "the rest": 36}}, "ground_state": {"method": "r²SCAN", "program": "our DFT code", "energy_above_hull_meV_per_atom": 0, "magnetic_order": "none"}, "notes_on_the_results": {"notes": ["The highest energy at which Ba 5p holds most of the states is −10.02 eV, and the next band begins 1.85 eV above that."]}, "run_times": {"this_property": ["Our DFT code, r²SCAN single point with density of states, 2 runs (12 atoms, 6×6×6 k-mesh, 14×14×14 k-mesh for the density of states): 17 to 19 s each on 16 vCPUs (AMD EPYC).", "Of these, the runs added for the analysis of the shells used 5.1 vCPU-minutes.", "Of these, the runs added for the analysis of the band edges used 4.5 vCPU-minutes."]}}